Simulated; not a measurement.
{"formula": "SnAs2Se4", "space_group": "R-3m", "property": "relaxed structure and formation energy", "method": {"name": "r²SCAN+rVV10", "program": "dft", "known_error": "On layered crystals in our tests, it missed measured formation enthalpies by 0.08 eV per atom and volumes by 1.9% on average. Its competing phases and elements may have used any of our builds. Put on one zero, their energies agreed within 0.13 meV per atom in nine of ten, but about one magnetic run in fifty ended in another state."}, "notes": ["The values with spin–orbit coupling rest on a further run, with no atom moved. All the others leave it out.", "The hull is built from a list of measured and predicted phases of these elements, in the same method. Most of those were relaxed by a learned potential and then loosely by DFT, which in a few left the potential's cell as it was.", "A label such as Se1 counts that element's sites, in the structure's order.", "The formation energy is relative to grey Sn, grey As and trigonal Se.", "Our list of phases has no other structure of this formula, so none was compared."], "caution": "Some of these results are doubtful; see the notes after them.", "values": {"formation_energy_eV_per_atom": -0.175, "energy_above_hull_meV_per_atom": 80, "cohesive_energy_eV_per_atom": 3.09, "band_gap_eV": 0.39, "gap_is_direct": false, "least_direct_gap_eV": 0.53, "density_g_per_cm3": 5.79, "volume_Å3_per_atom": 23.96, "magnetic_order": "none", "formation_energy_with_spin_orbit_eV_per_atom": -0.171, "band_gap_with_spin_orbit_eV": 0.35, "least_direct_gap_with_spin_orbit_eV": 0.5, "dimensions_of_bonding": 2, "is_polar": false, "nearest_neighbours_Å": {"As–Se": 2.64, "Sn–Se": 2.92}, "neighbours": {"Sn": "6 Se at 2.92 Å [SnSe₆ octahedron, angles 84 to 96°]", "As": "6 Se (3 at 2.64 and 3 at 2.84 Å) [AsSe₆ octahedron, angles 86 to 95°]", "Se1": "3 As at 2.64 Å", "Se2": "3 As at 2.84 Å and 3 Sn at 2.92 Å"}, "shortest_distances_of_other_pairs_Å": {"Sn–Sn": 3.89}, "lowest_mixture_of_other_formulas": [{"formula": "As2Se3", "space_group": "P2_1/c", "share_of_atoms": 0.476, "formation_energy_eV_per_atom": -0.137, "structure_is_from": "the Materials Project"}, {"formula": "SnSe2", "space_group": "P-3m1", "share_of_atoms": 0.429, "formation_energy_eV_per_atom": -0.443, "structure_is_from": "the Materials Project"}, {"formula": "As", "share_of_atoms": 0.095}], "energy_above_that_mixture_meV_per_atom": 80}, "structure": {"cell": {"a": 3.888, "c": 38.449}, "sites": [["Sn", "3a", 0, 0, 0], ["As", "6c", 0, 0, 0.4272], ["Se", "6c", 0, 0, 0.1298], ["Se", "6c", 0, 0, 0.2848]], "relaxed_in": "r²SCAN+rVV10", "before_relaxation": {"source": "a guess, made by putting other elements into a structure that a learned potential had relaxed, and scaling its cell", "space_group": "R-3m", "cell": {"a": 3.918, "c": 40.607}, "sites": [["Sn", "3a", 0, 0, 0], ["As", "6c", 0, 0, 0.4193], ["Se", "6c", 0, 0, 0.1213], ["Se", "6c", 0, 0, 0.2919]]}}, "notes_on_the_results": {"notes": ["DFT reaches this structure both by itself and after a learned potential has taken the relaxation's first steps. No distortion of lower symmetry was looked for, except any that an order of spins or orbitals brings, so the crystal may be unstable against one.", "With a gap as narrow as this crystal's, r²SCAN+rVV10 can put the wrong valley lowest, as it does in Ge.", "Through its 6 Se, Sn shares edges with 6 Sn and 6 As, and corners with 6 As. Through its 6 Se, As shares edges with 3 Sn and 6 As, and corners with 3 Sn.", "The strongest bonds, judged by their lengths, form layers, and the shortest contact between those is Se–Se at 3.62 Å.", "No moments survive from a start with parallel spins.", "The band gap is indirect, from a point near k = (0.19, 0, 0.85) to the zone-boundary point k = (0, 0, 1.5). The least direct gap lies at the zone-boundary point k = (0, 0, 1.5). Here k is in the reciprocal axes of the conventional cell.", "In r²SCAN+rVV10, a gap as narrow as this crystal's is often half the real one, or less."]}, "run_times": {"relaxation_and_ground_state": ["The learned potential PET-MAD, first guess at the structure, which DFT may not use (7 atoms): 16 s on 4 vCPUs (AMD EPYC).", "r²SCAN+rVV10 single point, 3 runs (7 atoms): from 6 s (100 k-points) to 7 s (64 k-points, spin-polarised) on 4 vCPUs (AMD EPYC), summing to 20 s.", "r²SCAN+rVV10 relaxation, 3 runs (7 atoms): from 9 s (64 k-points, 6 steps) to 16 s (121 k-points, 7 steps) on 4 vCPUs (AMD EPYC), summing to 37 s.", "r²SCAN+rVV10 relaxation (7 atoms, 256 k-points, 6 steps): 9 s on 16 vCPUs (AMD EPYC).", "r²SCAN+rVV10 single point with band energies, 3 runs (7 atoms, 128 k-points): from 7 s (bands at 11 k-points) to 14 s (bands at 89 k-points) on 4 vCPUs (AMD EPYC), summing to 33 s.", "r²SCAN+rVV10+SOC single point with band energies (7 atoms, 100 k-points, bands at 10 k-points): 7 s on 16 vCPUs (AMD EPYC).", "Together these used 11 vCPU-minutes."]}}